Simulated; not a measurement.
{"formula": "Pd8AsTe2", "space_group": "C2/m", "property": "plasma frequency and Fermi velocity", "method": {"name": "r²SCAN", "program": "The DFT code and BoltzTraP2 26.3.1", "known_error": "In our tests on 28 metals, its plasma frequencies missed the measured ones by 13% in the median and were mostly too high, most of all in the magnets Fe and FeSn, at 1.7 and 2.6 times the measured."}, "notes": ["BoltzTraP2 interpolated the bands from 783 irreducible k-points. The sums over the Fermi surface are at 300 K, without spin–orbit coupling. The plasma frequency is Drude's, unscreened. All electrons are taken to have one mean free path λ, which isn't calculated. Correlations that make electrons heavier are left out."], "structure": {"cell": {"a": 14.309, "b": 4.289, "c": 6.664, "beta": 115}, "sites": [["Pd", "4i", 0.0803, 0, 0.4193], ["Pd", "4i", 0.1694, 0, 0.941], ["Pd", "4i", 0.3082, 0, 0.7092], ["Pd", "4i", 0.467, 0, 0.1665], ["As", "2a", 0, 0, 0], ["Te", "4i", 0.3293, 0, 0.334]], "relaxed_in": "r²SCAN", "starting_structure": "a calculated one from the Alexandria database"}, "values": {"plasma_frequency_eV": 3.72, "rms_fermi_velocity_1e5_m_per_s": 5.0, "resistivity_times_mean_free_path_1e-16_ohm_m2": 18.9, "lowest_plasma_frequency_eV": 2.59, "highest_plasma_frequency_eV": 4.31, "resistivity_times_mean_free_path_along_best_axis_1e-16_ohm_m2": 14.7, "resistivity_times_mean_free_path_along_worst_axis_1e-16_ohm_m2": 38.4}, "ground_state": {"method": "r²SCAN", "program": "dft", "energy_above_hull_meV_per_atom": 36, "magnetic_order": "none"}, "notes_on_the_results": {"notes": ["The plasma frequency is 4.31 eV at 2° from c, 4.01 along b and 2.59 at 2° from the normal to the bc plane, with a root mean square of 3.72. On their own k-mesh, these sums have 0.36 states per eV and atom at the Fermi level.", "The resistivity times λ is 14.7 × 10⁻¹⁶ Ω m² at 3° from c, 15.5 along b and 38.4 at 3° from the normal to the bc plane, with a harmonic mean of 18.9."]}, "run_times": {"this_property": ["r²SCAN single point with band energies, 5 runs (11 atoms, 243 k-points): from 18 s (bands at 121 k-points) to 52 s (bands at 320 k-points) on 16 vCPUs (AMD EPYC), summing to 2.4 min.", "BoltzTraP2, band interpolation and Boltzmann transport, 3 runs (11 atoms, 6 bands): from 6 s (121 irreducible k-points) to 8 s (783 irreducible k-points) on 4 vCPUs (AMD EPYC), summing to 20 s.", "Together these used 40 vCPU-minutes."]}}